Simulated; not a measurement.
{"formula": "Tl2VCl6", "space_group": "I4/mmm", "property": "magnetic ground state among collinear orders", "method": {"name": "r²SCAN+U+rVV10 (U = 1 eV on V)", "program": "dft", "known_error": "On oxides and halides with a U in our tests, it told rightly whether a magnet has a net moment or is an antiferromagnet in 158 of 184, missed measured ordered moments by 0.3 μB on average, and gave an order to 10 of 11 that really have none. Its competing phases and elements may have used any of our builds. Put on one zero, their energies agreed within 0.13 meV per atom in nine of ten, but about one magnetic run in fifty ended in another state."}, "notes": ["The moments are spins alone, and a site's is that within a sphere whose radius is about 0.4 of its atom's shortest bond.", "The ground state leaves out spin–orbit coupling, which may narrow or close its gap.", "In our tests on five chlorides and bromides, the gap in r²SCAN with a U was up to 1.5 eV too narrow.", "A U can give moments to a compound with one d electron that really has none, as it does the metal SrVO₃, and VO₂, whose ions really pair."], "caution": "Some of these results are doubtful; see the notes after them.", "structure": {"cell": {"a": 6.87, "c": 9.522}, "sites": [["Tl", "4d", 0, 0.5, 0.25], ["V", "2a", 0, 0, 0], ["Cl", "4e", 0, 0, 0.2412], ["Cl", "8h", 0.2387, 0.2387, 0]], "relaxed_in": "r²SCAN+U+rVV10 (U = 1 eV on V)", "starting_structure": "a calculated one from the Alexandria database"}, "values": {"magnetic_order": "ferromagnetic", "kind_of_order_is_decided_in_this_method": false, "net_moment_μB_per_formula_unit": 1.0, "magnetisation_T": 0.052, "site_moments_μB": {"V": 0.98}, "list_of_orders": [{"order": "parallel spins", "energy_meV_per_magnetic_atom": 0}, {"order": "spins opposed in half of the V–V pairs at 6.80 Å and all at 6.87 Å", "energy_meV_per_magnetic_atom": 0.1}, {"order": "spins opposed in half of the V–V pairs at 6.80 Å and half at 6.87 Å", "energy_meV_per_magnetic_atom": 0.6}, {"order": "spins opposed in half of the V–V pairs at 6.80 Å and none at 6.87 Å", "energy_meV_per_magnetic_atom": 1.2}, {"order": "spins opposed in all of the V–V pairs at 6.80 Å and none at 6.87 Å", "energy_meV_per_magnetic_atom": 2.2}]}, "ground_state": {"method": "r²SCAN+U+rVV10", "program": "dft", "energy_above_hull_meV_per_atom": 0}, "notes_on_the_results": {"notes": ["By their coarse meshes of k-points, the list's energies can be several meV off.", "The crystal's relaxation began in space group P2_1/c with 18 atoms in the primitive cell, and ended within 0.03 Å of the higher symmetry of space group I4/mmm.", "The magnetic order is undecided, since the lowest states are too close to rank with confidence. One of them has opposed spins and no net moment, and the values are for another.", "This is the lowest state found from six collinear starts. The list's distances and energies, per V, are from rougher runs with fewer k-points, on the structure relaxed from parallel spins. With the two compared states relaxed and with the full k-points, the best other state lies 0.1 meV per V higher. The gap depends on the order: in r²SCAN+U+rVV10 and on the same k-points, another state, with opposed spins and no net moment, has a gap that is 0.19 eV wider. The list leaves out the state without moments, which lies at +790.", "The electrons with a U may settle in several states, and this is the lowest that a search found in this cell.", "A further run with spin–orbit coupling isn't counted, since we couldn't show that it has the same state of the electrons.", "The bands are those of the cell of 18 atoms that gives the energy. It is made of copies or near copies of a smaller one, of 9 atoms, but a fresh run in that ended 0.8 meV per atom higher, with a gap of 0.71 eV on its own k-mesh. Such a difference can come from another state of the electrons, from a slight distortion that is lost, or from the k-mesh.", "A further start on the same structure and k-points, with the DFT code's light search for a lower state, ended at the same energy, as far as two builds can be compared. That search tries few states, and is no full test of this one's stability, so there may be a lower one, with other bands."]}}